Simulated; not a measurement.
{"formula": "WN", "space_group": "P-6m2", "property": "dilute substitutional solute", "of": {"solute": "Au"}, "method": {"name": "r²SCAN supercell, relaxed in a fixed cell and corrected for its strain", "program": "dft", "known_error": "In pure non-magnetic metals, plain r²SCAN missed 22 measured heats of solution by 0.13 eV on average and up to 0.5, 32 changes of volume by 0.6 Å³ and up to 3.8, with transition metals' the worst, and 18 bindings with a vacancy by 0.07 eV and up to 0.2, and all three heats at saturation were 0.3 to 0.7 eV too high; no compound was checked."}, "notes": ["One atom of Au took the place of one of W or N in a supercell of 64 atoms that repeats every 9.5 Å, and the atoms were relaxed in the fixed cell. Each of two unlike sites was calculated.", "No site between the atoms was calculated. Each relaxation kept its starting symmetry, so a lower form with less would have been missed. Zero-point motion and the entropy of vibrations are left out.", "The values leave out spin–orbit coupling.", "The remaining notes are on the crystal's structure and ground state.", "A real form can lie above another if it is made at high pressure or temperature. DFT can also misrank two forms, as r²SCAN puts rutile above anatase, and hcp Co above bcc."], "caution": "Some of these results are doubtful; see the notes after them.", "structure": {"cell": {"a": 2.852, "c": 2.891}, "sites": [["W", "1a", 0, 0, 0], ["N", "1d", "1/3", "2/3", 0.5]], "relaxed_in": "r²SCAN", "starting_structure": "a calculated one from the Materials Project"}, "values": {"replaces": "W", "heat_of_solution_from_its_element_eV": 1.95, "chemical_potential_of_the_replaced_atom_for_that_heat_from_its_element_eV": 0.0, "heat_of_solution_at_saturation_eV": 1.95, "change_of_volume_Å3_per_solute_atom": 6.1}, "ground_state": {"method": "r²SCAN", "program": "dft", "energy_above_hull_meV_per_atom": 326, "magnetic_order": "none"}, "notes_on_the_results": {"notes": ["Its heat of solution on W is 1.95 eV, counted from fcc Au (space group Fm-3m). By these energies the host can't form from its gas at 1000 K and 1 bar, so that is in the growth that needs the least of it, with a chemical potential, counted from the element at 0 K, of 0.00 eV for W, in equilibrium with elemental W. It would be 4.13 eV on N. None of the compounds of Au that were calculated would form first in that growth, so the heat at saturation is the same. The higher that is, the less dissolves. The host lies 313 meV per atom above its competing phases, which set the chemical potentials. Its own atoms' are on average that much higher, and one element's may be several times that, which would shift the heats.", "Relaxing moves the nearest atoms: 6 N by 0.23 Å outwards on average. By the cell's stress and the host's bulk modulus, each atom of Au would swell the crystal by 6.1 Å³, or 60% of a mean atom's volume. For the fixed cell's strain, 0.05 eV has been taken off its energy there. For so large a misfit, larger cells changed the heats by up to 0.2 eV in our tests. No moment was put on the solute.", "The remaining notes are on the crystal's structure and ground state.", "The crystal lies 326 meV per atom above another structure of this formula, one from OQMD in space group Pm-3m."]}, "run_times": {"this_property": ["Choice of a supercell: 3 s on 16 vCPUs (AMD EPYC).", "r²SCAN single point, 3 runs (2 atoms, 6,912 k-points): 20 to 26 s each on 4 vCPUs (AMD EPYC), summing to 67 s.", "r²SCAN single point, 4 runs (64 atoms): from 47 s (3×3×3 k-mesh, spin-polarised) to 2.0 min (6×6×6 k-mesh) on 16 vCPUs (AMD EPYC), summing to 5.5 min.", "r²SCAN relaxation in a fixed cell, 4 runs (64 atoms, 3×3×3 k-mesh): from 38 s (5 steps) to 68 s (8 steps) on 16 vCPUs (AMD EPYC), summing to 3.6 min.", "Together these used 2.5 vCPU-hours.", "Its runs, timed or not, include those on the perfect crystal, but not any shared ones behind its elements' energies and its competing phases."]}}